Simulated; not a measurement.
{"formula": "Ca3Pd5Al2", "space_group": "P4/mbm", "property": "electric field gradients and quadrupole couplings", "method": {"name": "r²SCAN", "program": "our DFT code", "known_error": "In our tests on 74 crystals, 83 quadrupole couplings of various elements lay typically 10% from the measured ones, and within 25% four times in five, though small ones can be far off."}, "notes": ["The gradients are for atoms at rest. Vzz is the tensor's principal value of largest size. A coupling is the size of eQVzz/h, for the isotope's tabulated quadrupole moment Q (Stone, IAEA, INDC(NDS)-0833, 2021). A site's number counts its element's sites in the structure's order."], "caution": "Some of these results are doubtful; see the notes after them.", "values": {"sites": {"Ca1": {"Vzz_1e21_V_per_m2": null}, "Ca2": {"Vzz_1e21_V_per_m2": 1.67, "asymmetry": 0.91, "isotope": "43Ca", "quadrupole_coupling_size_MHz": 1.65, "highest_NQR_line_MHz": 0.322}, "Pd1": {"Vzz_1e21_V_per_m2": -5.35, "asymmetry": 0.26, "isotope": "105Pd", "quadrupole_coupling_size_MHz": 85.4, "highest_NQR_line_MHz": 25.3}, "Pd2": {"Vzz_1e21_V_per_m2": null}, "Al": {"Vzz_1e21_V_per_m2": -1.06, "asymmetry": 0.48, "Vzz_axis": "along c", "isotope": "27Al", "quadrupole_coupling_size_MHz": 3.77, "highest_NQR_line_MHz": 1.09}}}, "structure": {"cell": {"a": 10.395, "c": 3.594}, "sites": [["Ca", "2a", 0, 0, 0], ["Ca", "4g", 0.1765, 0.6765, 0], ["Pd", "2c", 0, 0.5, 0.5], ["Pd", "8j", 0.0693, 0.2231, 0.5], ["Al", "4g", 0.3801, 0.8801, 0]], "relaxed_in": "r²SCAN", "starting_structure": "a calculated one from the Alexandria database"}, "ground_state": {"method": "r²SCAN", "program": "our DFT code", "energy_above_hull_meV_per_atom": 91, "magnetic_order": "none"}, "notes_on_the_results": {"notes": ["In 10²¹ V/m², Vzz comes out as +0.26 (asymmetry 0.00) at Ca1 and −1.01 (asymmetry 0.54) at Pd2. That isn't given as a value, since it changes much with the k-points.", "At Al, a coarser mesh of k-points changes the gradient by 15%.", "By Löwdin's projections, Al's p orbital along the axis of Vzz holds 0.73 electrons, and the two across it 0.80 each on average. These counts move charge from anions to cations, so they compare only between sites with like neighbours, and to about 0.03 electron. In our tests an imbalance of under 0.2 electron followed the gradient poorly.", "The gradient at Pd1 is what is left of large parts that cancel. In our repeats of gradients over 0.3 × 10²¹ V/m² that passed our other checks, our DFT code's and VASP's sizes differed by over a quarter at 3 of 36 sites of Pd and 12 of 55 of Pt.", "At Ca2 and Pd1, a coarser mesh of k-points may change the gradient by up to a quarter, or by 0.04 × 10²¹ V/m² where it is small.", "Where the asymmetry is near 1, Vzz's sign and axis say little."]}, "run_times": {"this_property": ["Our DFT code, r²SCAN single point with electric field gradients, 2 runs (20 atoms): 18 s (224 k-points) and 32 s (500 k-points) on 16 vCPUs (Intel Xeon).", "Our DFT code, r²SCAN single point (20 atoms, 224 k-points): 21 s on 16 vCPUs (Intel Xeon).", "Together these used 19 vCPU-minutes."]}}